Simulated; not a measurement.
{"series": "Metals through monolayer 1H-MoSe₂ with no defect", "what_changes": "the metal", "about": "These values are gathered from the members' own records, and the series may have further members that aren't given here. A pair of members is compared in the methods that have both. The methods disagree on it if two put it in opposite orders, each by more than any stated margin, and it's otherwise too close to tell if one is within that margin. Signs are counted likewise. A percentage is null where the mean size is within the margin. Agreement between methods doesn't show that they're right.", "quantities": [{"quantity": "the barrier for one neutral atom to pass through, from where it lands on the upper face (0 where it falls into the opening; a low one can hide a deep trap, as it leaves out the energy to get away), in eV", "methods_and_checks": ["Plane-wave PAW DFT in our DFT code, on a neutral, free-standing sheet. r²SCAN+rVV10 (in TaS₂ and NbS₂, rev-vdW-DF2) relaxed the minima and paths, which the learned potential PET-MAD-S 1.6 proposed, and the other functionals are single points at its structures. The barriers are unchecked, as we found no measured one for a metal's passage through a known opening. Against related measurements, mostly on supported sheets or bulk crystals, r²SCAN+rVV10 missed two of our marks. Taking a top under the free atom's energy plus 0.3 eV as passable, it gave 4 of 5 reported outcomes (3 of them inferred with DFT's help), but not the only one that was blocked, Au at bilayer silica. For K on graphene it gave a binding 46% (0.46 eV) stronger, and a height just over 7% lower, than those on graphite, against marks of 25% and 7%. It met our marks on 6 bond lengths in graphene's holes (1.2% off on average; 4 are EXAFS fits of N-doped carbon powders) and on adatoms' sites and magnetism (5 of 6 right, but not Co's site). The search can miss a lower path or minimum. A second one, with other random starts and twice the effort, moved 5 of 58 random cases' barriers by over 0.1 eV: one down by 0.4 eV (53%), and four up by 8 to 14%. Another learned potential led DFT to a barrier over 0.1 eV lower in 2 of 27 (by 4 to 5%), and to such a deeper minimum in 1 of 28 (by 7% of its binding). Cells about twice as large moved 10 barriers by 0.05 eV on average (1.5% of their mean, but 45% of the smallest), and their binding energies by up to 7%, though the cases that depend most on the k-mesh weren't among them. In 4 cases VASP, on the same structures, differed by up to 0.02 eV in the barrier (at most 8%) and up to 0.13 eV in the binding energy (29% of that one)."], "members": [{"member": "Li", "r²SCAN+rVV10": 2.74, "HSE06+rVV10": 2.45, "rev-vdW-DF2": 2.84, "RPBE": 2.73}, {"member": "Na", "r²SCAN+rVV10": 5.74, "HSE06+rVV10": 5.53, "rev-vdW-DF2": 5.63, "RPBE": 5.74}, {"member": "Mg", "note": "In r²SCAN+rVV10 the cell's moment is 0 μB at the upper landing and 2 at the top, so the barrier assumes that the spin changes freely on the way. At the top an electronic state lies 0.11 eV under the one that the band followed. Its energy is given, though the structure isn't that state's own saddle.", "r²SCAN+rVV10": 3.23, "HSE06+rVV10": 2.9, "rev-vdW-DF2": 3.63, "RPBE": 3.7}, {"member": "Al", "r²SCAN+rVV10": 1.98, "HSE06+rVV10": 1.76, "rev-vdW-DF2": 2.23, "RPBE": 2.2}, {"member": "K", "r²SCAN+rVV10": 8.01, "HSE06+rVV10": 7.61, "rev-vdW-DF2": 7.69, "RPBE": 8.17}, {"member": "Ca", "note": "In r²SCAN+rVV10 the cell's moment is 2 μB at the upper landing and 0 at the top, so the barrier assumes that the spin changes freely on the way.", "r²SCAN+rVV10": 3.95, "HSE06+rVV10": 3.66, "rev-vdW-DF2": 3.79, "RPBE": 4.03}, {"member": "Sc", "note": "A trap lies on the path, out of which the atom has to climb about 1.8 eV in r²SCAN+rVV10, more than the barrier from above. In r²SCAN+rVV10 the cell's moment is 3 μB at the upper landing and 1 at the top, so the barrier assumes that the spin changes freely on the way.", "r²SCAN+rVV10": 1.16, "HSE06+rVV10": 0.78, "rev-vdW-DF2": 1.16, "RPBE": 1.27}, {"member": "Ti", "note": "A trap lies on the path, out of which the atom has to climb about 1.5 eV in r²SCAN+rVV10, more than the barrier from above. The highest hop stays outside the sheet, on one face, so the crossing itself is easier than the barrier. In r²SCAN+rVV10 the cell's moment is 4 μB at the upper landing and 2 at the top, so the barrier assumes that the spin changes freely on the way. The program couldn't confirm that the top is a first-order saddle.", "r²SCAN+rVV10": 0.57, "HSE06+rVV10": 0.71, "rev-vdW-DF2": 0.31, "RPBE": 0.28}, {"member": "V", "note": "A trap lies on the path, out of which the atom has to climb about 1.5 eV in r²SCAN+rVV10, more than the barrier from above. In r²SCAN+rVV10 the cell's moment is 5 μB at the upper landing and 1 at the top, so the barrier assumes that the spin changes freely on the way. The top is a crossing of two electronic states, and not a smooth saddle. Other functionals would put that crossing elsewhere, so their single points there are probably too low.", "r²SCAN+rVV10": 1.22, "HSE06+rVV10": 1.27, "rev-vdW-DF2": 0.91, "RPBE": 1.02}, {"member": "Cr", "note": "In r²SCAN+rVV10 the cell's moment is 6 μB at the upper landing and 2 at the top, so the barrier assumes that the spin changes freely on the way.", "r²SCAN+rVV10": 1.87, "HSE06+rVV10": 2.35, "rev-vdW-DF2": 1.15, "RPBE": 1.5}, {"member": "Mn", "note": "In r²SCAN+rVV10 the cell's moment is 5 μB at the upper landing and 3 at the top, so the barrier assumes that the spin changes freely on the way.", "r²SCAN+rVV10": 0.94, "HSE06+rVV10": 1.53, "rev-vdW-DF2": 0.29, "RPBE": 0.5}, {"member": "Fe", "r²SCAN+rVV10": 0.9, "HSE06+rVV10": 0.85, "rev-vdW-DF2": 0.7, "RPBE": 0.81}, {"member": "Co", "r²SCAN+rVV10": 0.81, "HSE06+rVV10": 0.61, "rev-vdW-DF2": 0.85, "RPBE": 0.81}, {"member": "Ni", "r²SCAN+rVV10": 1.43, "HSE06+rVV10": 1.38, "rev-vdW-DF2": 1.44, "RPBE": 1.7}, {"member": "Cu", "r²SCAN+rVV10": 2.04, "HSE06+rVV10": 2.07, "rev-vdW-DF2": 2.17, "RPBE": 2.45}, {"member": "Zn", "r²SCAN+rVV10": 3.32, "HSE06+rVV10": 3.29, "rev-vdW-DF2": 3.78, "RPBE": 4.02}, {"member": "Ga", "r²SCAN+rVV10": 3.15, "HSE06+rVV10": 2.93, "rev-vdW-DF2": 3.41, "RPBE": 3.53}, {"member": "Sr", "note": "In r²SCAN+rVV10 the cell's moment is 2 μB at the upper landing and 0 at the top, so the barrier assumes that the spin changes freely on the way.", "r²SCAN+rVV10": 5.32, "HSE06+rVV10": 4.81, "rev-vdW-DF2": 5.11, "RPBE": 5.5}, {"member": "Y", "note": "In r²SCAN+rVV10 the cell's moment is 3 μB at the upper landing and 1 at the top, so the barrier assumes that the spin changes freely on the way.", "r²SCAN+rVV10": 1.8, "HSE06+rVV10": 1.16, "rev-vdW-DF2": 1.87, "RPBE": 2.12}, {"member": "Zr", "note": "A trap lies on the path, out of which the atom has to climb about 2.1 eV in r²SCAN+rVV10, more than the barrier from above. A negative barrier means that those single points put the top's structure under the landing's, so that they show no barrier at that structure. In r²SCAN+rVV10 the cell's moment is 4 μB at the upper landing and 0 at the top, so the barrier assumes that the spin changes freely on the way.", "r²SCAN+rVV10": 0.41, "HSE06+rVV10": -0.02, "rev-vdW-DF2": 0.23, "RPBE": 0.48}, {"member": "Nb", "note": "A trap lies on the path, out of which the atom has to climb about 2.5 eV in r²SCAN+rVV10, more than the barrier from above. In r²SCAN+rVV10 the cell's moment is 5 μB at the upper landing and 1 at the top, so the barrier assumes that the spin changes freely on the way.", "r²SCAN+rVV10": 0.69, "HSE06+rVV10": 0.72, "rev-vdW-DF2": 0.36, "RPBE": 0.56}, {"member": "Mo", "note": "A trap lies on the path, out of which the atom has to climb about 1.3 eV in r²SCAN+rVV10, more than the barrier from above. In r²SCAN+rVV10 the cell's moment is 6 μB at the upper landing and 2 at the top, so the barrier assumes that the spin changes freely on the way.", "r²SCAN+rVV10": 0.8, "HSE06+rVV10": 0.87, "rev-vdW-DF2": 0.19, "RPBE": 0.57}, {"member": "Ru", "r²SCAN+rVV10": 1.24, "HSE06+rVV10": 1.09, "RPBE": 1.45}, {"member": "Rh", "r²SCAN+rVV10": 1.99, "HSE06+rVV10": 1.8, "rev-vdW-DF2": 1.91, "RPBE": 2.31}, {"member": "Pd", "r²SCAN+rVV10": 3.34, "HSE06+rVV10": 3.15, "rev-vdW-DF2": 3.31, "RPBE": 3.78}, {"member": "Ag", "r²SCAN+rVV10": 4.03, "HSE06+rVV10": 3.77, "rev-vdW-DF2": 4.17, "RPBE": 4.73}, {"member": "Cd", "r²SCAN+rVV10": 5.13, "HSE06+rVV10": 4.71, "rev-vdW-DF2": 5.49, "RPBE": 6.04}, {"member": "In", "r²SCAN+rVV10": 4.84, "HSE06+rVV10": 4.47, "rev-vdW-DF2": 4.99, "RPBE": 5.24}, {"member": "Sn", "note": "In r²SCAN+rVV10 the cell's moment is 2 μB at the upper landing and 0 at the top, so the barrier assumes that the spin changes freely on the way.", "r²SCAN+rVV10": 4.24, "HSE06+rVV10": 3.7, "rev-vdW-DF2": 4.24, "RPBE": 4.61}, {"member": "Sb", "note": "In r²SCAN+rVV10 the cell's moment is 3 μB at the upper landing and 1 at the top, so the barrier assumes that the spin changes freely on the way.", "r²SCAN+rVV10": 4.6, "HSE06+rVV10": 4.1, "rev-vdW-DF2": 4.32, "RPBE": 4.86}, {"member": "Cs", "r²SCAN+rVV10": 10.75, "HSE06+rVV10": 9.96, "rev-vdW-DF2": 10.2, "RPBE": 10.84}, {"member": "Hf", "note": "A trap lies on the path, out of which the atom has to climb about 2.6 eV in r²SCAN+rVV10, more than the barrier from above. The highest hop stays outside the sheet, on one face, so the crossing itself is easier than the barrier. In r²SCAN+rVV10 the cell's moment is 4 μB at the upper landing and 2 at the top, so the barrier assumes that the spin changes freely on the way. The top is a crossing of two electronic states, and not a smooth saddle. Other functionals would put that crossing elsewhere, so their single points there are probably too low. Another proposed path gave no reliable top, and could be lower.", "r²SCAN+rVV10": 0.31, "HSE06+rVV10": 0.29, "rev-vdW-DF2": 0.26, "RPBE": 0.32}, {"member": "Ta", "note": "A trap lies on the path, out of which the atom has to climb about 3.1 eV in r²SCAN+rVV10, more than the barrier from above. In r²SCAN+rVV10 the cell's moment is 5 μB at the upper landing and 3 at the top, so the barrier assumes that the spin changes freely on the way. The top is a crossing of two electronic states, and not a smooth saddle. Other functionals would put that crossing elsewhere, so their single points there are probably too low.", "r²SCAN+rVV10": 0.32, "HSE06+rVV10": 0.25, "rev-vdW-DF2": 0.21, "RPBE": 0.28}, {"member": "W", "note": "A trap lies on the path, out of which the atom has to climb about 3.1 eV in r²SCAN+rVV10, more than the barrier from above. In r²SCAN+rVV10 the cell's moment is 6 μB at the upper landing and 4 at the top, so the barrier assumes that the spin changes freely on the way. The top is a crossing of two electronic states, and not a smooth saddle. Other functionals would put that crossing elsewhere, so their single points there are probably too low.", "r²SCAN+rVV10": 0.26, "HSE06+rVV10": 0.21, "rev-vdW-DF2": 0.06, "RPBE": 0.17}, {"member": "Re", "note": "From above the atom can stop at a height of 2.6 Å, but a way that never rises more than 0.1 eV above that leads on to a minimum that is 1.02 eV lower, in r²SCAN+rVV10 on the coarser k-mesh, if the spin changes freely. So that minimum is taken as the landing. A trap lies on the path, out of which the atom has to climb about 1.0 eV in r²SCAN+rVV10, more than the barrier from above.", "HSE06+rVV10": 0.74, "rev-vdW-DF2": 0.67, "RPBE": 0.71}, {"member": "Ir", "r²SCAN+rVV10": 1.09, "rev-vdW-DF2": 1.1, "RPBE": 1.48}, {"member": "Pt", "note": "In r²SCAN+rVV10 the cell's moment is 0 μB at the upper landing and 2 at the top, so the barrier assumes that the spin changes freely on the way. The top is a crossing of two electronic states, and not a smooth saddle. Other functionals would put that crossing elsewhere, so their single points there are probably too low.", "r²SCAN+rVV10": 2.27, "HSE06+rVV10": 2.04, "rev-vdW-DF2": 2.38, "RPBE": 2.69}, {"member": "Au", "r²SCAN+rVV10": 3.76, "HSE06+rVV10": 3.4, "rev-vdW-DF2": 3.93, "RPBE": 4.54}, {"member": "Pb", "note": "In r²SCAN+rVV10 the cell's moment is 2 μB at the upper landing and 0 at the top, so the barrier assumes that the spin changes freely on the way.", "r²SCAN+rVV10": 5.53, "HSE06+rVV10": 4.88, "rev-vdW-DF2": 5.38, "RPBE": 5.87}, {"member": "Bi", "note": "In r²SCAN+rVV10 the cell's moment is 3 μB at the upper landing and 1 at the top, so the barrier assumes that the spin changes freely on the way.", "r²SCAN+rVV10": 5.8, "HSE06+rVV10": 5.13, "rev-vdW-DF2": 5.33, "RPBE": 6.0}]}, {"quantity": "the atom's binding energy in the deepest minimum that was found at the opening with the sheet's atoms in their places, from the free atom (positive where it binds), in eV", "methods_and_checks": ["Plane-wave PAW DFT in our DFT code, on a neutral, free-standing sheet. r²SCAN+rVV10 (in TaS₂ and NbS₂, rev-vdW-DF2) relaxed the minima and paths, which the learned potential PET-MAD-S 1.6 proposed, and the other functionals are single points at its structures. The barriers are unchecked, as we found no measured one for a metal's passage through a known opening. Against related measurements, mostly on supported sheets or bulk crystals, r²SCAN+rVV10 missed two of our marks. Taking a top under the free atom's energy plus 0.3 eV as passable, it gave 4 of 5 reported outcomes (3 of them inferred with DFT's help), but not the only one that was blocked, Au at bilayer silica. For K on graphene it gave a binding 46% (0.46 eV) stronger, and a height just over 7% lower, than those on graphite, against marks of 25% and 7%. It met our marks on 6 bond lengths in graphene's holes (1.2% off on average; 4 are EXAFS fits of N-doped carbon powders) and on adatoms' sites and magnetism (5 of 6 right, but not Co's site). The search can miss a lower path or minimum. A second one, with other random starts and twice the effort, moved 5 of 58 random cases' barriers by over 0.1 eV: one down by 0.4 eV (53%), and four up by 8 to 14%. Another learned potential led DFT to a barrier over 0.1 eV lower in 2 of 27 (by 4 to 5%), and to such a deeper minimum in 1 of 28 (by 7% of its binding). Cells about twice as large moved 10 barriers by 0.05 eV on average (1.5% of their mean, but 45% of the smallest), and their binding energies by up to 7%, though the cases that depend most on the k-mesh weren't among them. In 4 cases VASP, on the same structures, differed by up to 0.02 eV in the barrier (at most 8%) and up to 0.13 eV in the binding energy (29% of that one)."], "members": [{"member": "Li", "r²SCAN+rVV10": 1.6, "HSE06+rVV10": 1.63, "rev-vdW-DF2": 1.4, "RPBE": 1.08}, {"member": "Na", "r²SCAN+rVV10": 1.19, "HSE06+rVV10": 1.16, "rev-vdW-DF2": 0.87, "RPBE": 0.55}, {"member": "Mg", "note": "At the top an electronic state lies 0.11 eV under the one that the band followed. Its energy is given, though the structure isn't that state's own saddle.", "r²SCAN+rVV10": 0.43, "HSE06+rVV10": 0.39, "rev-vdW-DF2": 0.35, "RPBE": 0.01}, {"member": "Al", "r²SCAN+rVV10": 1.36, "HSE06+rVV10": 1.48, "rev-vdW-DF2": 1.26, "RPBE": 0.78}, {"member": "K", "r²SCAN+rVV10": 1.61, "HSE06+rVV10": 1.58, "rev-vdW-DF2": 1.27, "RPBE": 0.87}, {"member": "Ca", "r²SCAN+rVV10": 1.43, "HSE06+rVV10": 1.22, "rev-vdW-DF2": 1.02, "RPBE": 0.44}, {"member": "Sc", "note": "In r²SCAN+rVV10 a minimum with an atom of the sheet out of its place lies 0.71 eV deeper.", "HSE06+rVV10": 1.61, "rev-vdW-DF2": 1.89, "RPBE": 1.3}, {"member": "Ti", "note": "In r²SCAN+rVV10 a minimum with an atom of the sheet out of its place lies 0.44 eV deeper. The program couldn't confirm that the top is a first-order saddle.", "r²SCAN+rVV10": 2.46, "HSE06+rVV10": 2.71, "rev-vdW-DF2": 2.88, "RPBE": 1.9}, {"member": "V", "note": "The top is a crossing of two electronic states, and not a smooth saddle. Other functionals would put that crossing elsewhere, so their single points there are probably too low.", "r²SCAN+rVV10": 2.25, "HSE06+rVV10": 1.98, "rev-vdW-DF2": 2.77, "RPBE": 1.79}, {"member": "Cr", "r²SCAN+rVV10": 1.15, "HSE06+rVV10": 1.03, "rev-vdW-DF2": 1.14, "RPBE": 0.64}, {"member": "Mn", "r²SCAN+rVV10": 0.88, "HSE06+rVV10": 0.68, "rev-vdW-DF2": 0.62, "RPBE": 0.17}, {"member": "Fe", "r²SCAN+rVV10": 1.67, "HSE06+rVV10": 0.73, "rev-vdW-DF2": 1.86, "RPBE": 1.17}, {"member": "Co", "HSE06+rVV10": 1.12, "rev-vdW-DF2": 2.33, "RPBE": 1.58}, {"member": "Ni", "r²SCAN+rVV10": 2.85, "HSE06+rVV10": 1.97, "rev-vdW-DF2": 3.01, "RPBE": 2.26}, {"member": "Cu", "r²SCAN+rVV10": 1.62, "HSE06+rVV10": 1.26, "rev-vdW-DF2": 1.22, "RPBE": 0.68}, {"member": "Zn", "r²SCAN+rVV10": 0.2, "HSE06+rVV10": 0.23, "rev-vdW-DF2": 0.15, "RPBE": -0.14}, {"member": "Ga", "r²SCAN+rVV10": 1.25, "HSE06+rVV10": 1.35, "rev-vdW-DF2": 1.12, "RPBE": 0.58}, {"member": "Sr", "r²SCAN+rVV10": 1.46, "HSE06+rVV10": 1.31, "RPBE": 0.41}, {"member": "Y", "r²SCAN+rVV10": 2.16, "HSE06+rVV10": 2.08, "rev-vdW-DF2": 2.04, "RPBE": 1.4}, {"member": "Zr", "note": "In r²SCAN+rVV10 a minimum with an atom of the sheet out of its place lies 1.0 eV deeper. In its deepest minimum the guest has taken the site of one Mo, which it has pushed 1.9 Å away. That minimum still counts, as that atom keeps at least half of its bonds.", "r²SCAN+rVV10": 3.12, "HSE06+rVV10": 4.09, "rev-vdW-DF2": 3.37, "RPBE": 2.28}, {"member": "Nb", "note": "In r²SCAN+rVV10 a minimum with an atom of the sheet out of its place lies 0.75 eV deeper. In its deepest minimum the guest has taken the site of one Mo, which it has pushed 2.1 Å away. That minimum still counts, as that atom keeps at least half of its bonds.", "r²SCAN+rVV10": 3.22, "HSE06+rVV10": 3.47, "rev-vdW-DF2": 3.78, "RPBE": 2.8}, {"member": "Mo", "note": "In r²SCAN+rVV10 a minimum with an atom of the sheet out of its place lies 0.95 eV deeper. In its deepest minimum the guest has opened a bond of the sheet, and pushed one Mo 1.5 Å from its site. That minimum still counts, as each atom keeps at least half of its bonds.", "r²SCAN+rVV10": 1.46, "HSE06+rVV10": 2.09, "rev-vdW-DF2": 2.22, "RPBE": 0.83}, {"member": "Ru", "note": "In r²SCAN+rVV10 a minimum with an atom of the sheet out of its place lies 0.08 eV deeper.", "r²SCAN+rVV10": 2.47, "HSE06+rVV10": 2.18, "rev-vdW-DF2": 2.8, "RPBE": 1.91}, {"member": "Rh", "r²SCAN+rVV10": 2.7, "HSE06+rVV10": 2.42, "rev-vdW-DF2": 3.01, "RPBE": 2.11}, {"member": "Pd", "r²SCAN+rVV10": 2.49, "HSE06+rVV10": 2.07, "rev-vdW-DF2": 2.17, "RPBE": 1.39}, {"member": "Ag", "r²SCAN+rVV10": 0.84, "HSE06+rVV10": 0.73, "rev-vdW-DF2": 0.69, "RPBE": 0.16}, {"member": "Cd", "r²SCAN+rVV10": 0.25, "HSE06+rVV10": 0.26, "rev-vdW-DF2": 0.17, "RPBE": -0.16}, {"member": "In", "r²SCAN+rVV10": 1.21, "HSE06+rVV10": 1.32, "rev-vdW-DF2": 1.07, "RPBE": 0.48}, {"member": "Sn", "r²SCAN+rVV10": 1.12, "HSE06+rVV10": 1.11, "rev-vdW-DF2": 1.11, "RPBE": 0.58}, {"member": "Sb", "r²SCAN+rVV10": 0.29, "HSE06+rVV10": 0.34, "rev-vdW-DF2": 0.35, "RPBE": -0.07}, {"member": "Cs", "r²SCAN+rVV10": 1.83, "HSE06+rVV10": 1.82, "rev-vdW-DF2": 1.47}, {"member": "Hf", "note": "In r²SCAN+rVV10 a minimum with an atom of the sheet out of its place lies 0.89 eV deeper. In its deepest minimum the guest has taken the site of one Mo, which it has pushed 1.9 Å away. That minimum still counts, as that atom keeps at least half of its bonds. The top is a crossing of two electronic states, and not a smooth saddle. Other functionals would put that crossing elsewhere, so their single points there are probably too low. Another proposed path gave no reliable top, and could be lower.", "r²SCAN+rVV10": 3.68, "HSE06+rVV10": 4.33, "rev-vdW-DF2": 3.31, "RPBE": 2.32}, {"member": "Ta", "note": "In r²SCAN+rVV10 a minimum with an atom of the sheet out of its place lies 1.03 eV deeper. In its deepest minimum the guest has opened a bond of the sheet, and pushed one Mo 1.6 Å from its site. That minimum still counts, as each atom keeps at least half of its bonds. The top is a crossing of two electronic states, and not a smooth saddle. Other functionals would put that crossing elsewhere, so their single points there are probably too low.", "r²SCAN+rVV10": 4.24, "HSE06+rVV10": 4.95, "rev-vdW-DF2": 4.04, "RPBE": 2.95}, {"member": "W", "note": "In r²SCAN+rVV10 a minimum with an atom of the sheet out of its place lies 1.35 eV deeper. The top is a crossing of two electronic states, and not a smooth saddle. Other functionals would put that crossing elsewhere, so their single points there are probably too low.", "r²SCAN+rVV10": 3.0, "HSE06+rVV10": 3.05, "rev-vdW-DF2": 3.5, "RPBE": 2.36}, {"member": "Re", "r²SCAN+rVV10": 2.51, "HSE06+rVV10": 2.75, "rev-vdW-DF2": 2.68, "RPBE": 1.41}, {"member": "Ir", "r²SCAN+rVV10": 2.97, "HSE06+rVV10": 2.86, "rev-vdW-DF2": 3.2, "RPBE": 1.99}, {"member": "Pt", "note": "The top is a crossing of two electronic states, and not a smooth saddle. Other functionals would put that crossing elsewhere, so their single points there are probably too low.", "r²SCAN+rVV10": 2.99, "HSE06+rVV10": 2.83, "rev-vdW-DF2": 2.95, "RPBE": 2.04}, {"member": "Au", "r²SCAN+rVV10": 1.04, "HSE06+rVV10": 0.89, "rev-vdW-DF2": 0.94, "RPBE": 0.33}, {"member": "Pb", "r²SCAN+rVV10": 1.05, "HSE06+rVV10": 1.07, "rev-vdW-DF2": 1.08, "RPBE": 0.55}, {"member": "Bi", "r²SCAN+rVV10": 0.33, "HSE06+rVV10": 0.39, "rev-vdW-DF2": 0.39, "RPBE": -0.04}]}]}